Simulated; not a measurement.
{"formula": "C20H20AgF6N4Sb", "space_group": "I-4", "property": "band gap", "method": {"name": "HSE06, without phonons or spin–orbit coupling, but for the values that name the coupling", "program": "dft", "known_error": "In our tests on crystals of molecules or rare-gas atoms, HSE06's gap was 2 to 4.6 eV narrower than our G₀W₀'s and 3.8 narrower than one measured band gap, though 0.3 above one edge of absorption."}, "notes": ["The change that spin–orbit coupling makes to the gap is from HSE06 made self-consistent with it.", "Coordinates of k are in the reciprocal axes of the conventional cell."], "values": {"band_gap_eV": 4.07, "gap_type": "direct", "valence_top_at": "Γ", "conduction_bottom_at": "Γ", "least_direct_gap_eV": 4.07, "band_gap_with_spin_orbit_eV": 4.03, "least_direct_gap_with_spin_orbit_eV": 4.03}, "structure": {"cell": {"a": 13.199, "c": 6.405}, "sites": [["Ag", "2a", 0, 0, 0], ["Sb", "2c", 0, 0.5, 0.25], ["C", "8g", 0.062, 0.218, 0.8234], ["C", "8g", 0.0911, 0.8544, 0.3517], ["C", "8g", 0.1, 0.2914, 0.6898], ["C", "8g", 0.1641, 0.2616, 0.5286], ["C", "8g", 0.1596, 0.8121, 0.4909], ["N", "8g", 0.0833, 0.1191, 0.8028], ["H", "8g", 0.0124, 0.2385, 0.952], ["H", "8g", 0.0109, 0.8376, 0.3629], ["H", "8g", 0.0789, 0.3699, 0.712], ["H", "8g", 0.1326, 0.7616, 0.6116], ["H", "8g", 0.1942, 0.317, 0.4198], ["F", "4f", 0, 0.5, 0.5452], ["F", "8g", 0.0212, 0.6421, 0.247]], "relaxed_in": "r²SCAN+rVV10", "starting_structure": "a measured one from the Crystallography Open Database"}, "ground_state": {"method": "r²SCAN+rVV10", "program": "dft", "energy_above_hull_meV_per_atom": 238, "band_gap_eV": 2.88, "band_gap_with_spin_orbit_eV": 2.84, "magnetic_order": "none"}, "notes_on_the_results": {"notes": ["The valence bands are as high at a point near k = (1, 0, 0.33), to within 0.01 eV."]}, "run_times": {"this_property": ["HSE06 single point with band energies, 2 runs (52 atoms): 30 s (3×3×3 k-mesh, bands at 1 k-point) and 36 s (24 k-points, bands at 2 k-points) on 16 vCPUs (AMD EPYC).", "HSE06+SOC single point with band energies (52 atoms, 3×3×3 k-mesh, bands at 1 k-point): 6.3 min on 32 vCPUs (Intel Xeon).", "Together these used 3.7 vCPU-hours."]}}